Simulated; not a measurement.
{"formula": "NiRhAs", "space_group": "Pnma", "property": "band gap", "method": {"name": "HSE06, without phonons or spin–orbit coupling", "program": "dft", "known_error": "In our tests HSE06 closed several narrow gaps, of up to 0.3 eV, and an optical one of 0.75 eV. A zero can also be false where the real crystal has a lower symmetry."}, "caution": "The crystal's structure or ground state is in some doubt; see the notes after the results.", "structure": {"cell": {"a": 6.134, "b": 3.641, "c": 7.01}, "sites": [["Ni", "4c", 0.1307, 0.25, 0.0635], ["Rh", "4c", 0.0405, 0.25, 0.6634], ["As", "4c", 0.2566, 0.25, 0.37]], "relaxed_in": "r²SCAN", "starting_structure": "a calculated one from the Alexandria database"}, "values": {"band_gap_eV": 0.0}, "ground_state": {"method": "r²SCAN", "program": "dft", "energy_above_hull_meV_per_atom": 32, "band_gap_eV": 0.0, "magnetic_order": "none"}, "notes_on_the_results": {"notes": ["The remaining notes are on the crystal's structure and ground state.", "The crystal lies 32 meV per atom above another structure of this formula, a measured one (COD 9015763) in space group P4/nmm."]}, "run_times": {"this_property": ["HSE06 single point with band energies (12 atoms, 108 k-points, bands at 12 k-points): 66 s on 16 vCPUs (Intel Xeon)."]}}